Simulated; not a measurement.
{"formula": "SrVO2(PO4)", "space_group": "P2_1/c", "property": "surface energy and band edges", "of": {"face": "(0 0 1)", "termination": "O, with Sr at 0.36 Å beneath it as cut"}, "method": {"name": "r²SCAN on a slab, with HSE06 for the band edges that are marked so", "program": "dft", "known_error": "In our tests on ten faces, ionisation energies were on average 0.4 eV off in HSE06 and 0.8 in r²SCAN, and up to 1.1 and 1.7 too low (MgO), and seven faces' affinities 0.3 and 0.4 eV off on average, and up to 0.9 and 1.2; the surface energy is untested."}, "notes": ["The band edges are the crystal's own, and leave out the face's states in the gap.", "The cut breaks 11.1 Sr–O (2.44 to 3.01 Å) and 7.4 V–O (1.95 to 2.18 Å) bonds per nm², for the two new faces together.", "The slab is bare and stoichiometric. A learned potential (PET-OMat) chose its cut and starting positions, from which r²SCAN relaxed it, with its middle held. A reconstruction may have been missed.", "The remaining notes are on the crystal's structure and ground state.", "In our tests on thirteen oxides of pentavalent V, the gap in r²SCAN was from 13% narrower than the measured one to 30% wider, and more often wider."], "caution": "Some of these results are doubtful; see the notes after them.", "structure": {"cell": {"a": 5.492, "b": 9.799, "c": 8.493, "beta": 91.08}, "sites": [["Sr", "4e", 0.1468, 0.1875, 0.425], ["V", "4e", 0.338, 0.59, 0.4116], ["P", "4e", 0.3362, 0.608, 0.7851], ["O", "4e", 0.0819, 0.6349, 0.3293], ["O", "4e", 0.1185, 0.5781, 0.8851], ["O", "4e", 0.257, 0.6617, 0.6182], ["O", "4e", 0.3106, 0.0735, 0.9672], ["O", "4e", 0.4739, 0.0311, 0.2702], ["O", "4e", 0.4924, 0.2169, 0.6411]], "relaxed_in": "r²SCAN", "starting_structure": "a measured one from the Crystallography Open Database", "slab": {"atoms": 108, "thickness_A": 25.5, "surface_cell": {"a": 5.49, "b": 9.8, "gamma": 90.0}}}, "values": {"surface_energy_J_per_m2": 0.71, "ionisation_energy_eV": 7.61, "electron_affinity_eV": 4.83, "ionisation_energy_hse06_eV": 8.45, "electron_affinity_hse06_eV": 4.37, "gap_at_face_eV": 2.6, "filled_surface_states_above_valence_top_eV": 0.18, "tensile_surface_stress_averaged_over_directions_N_per_m": 0.8, "outer_atoms_move_out_from_slab_middle_A": {"O": 0.59}}, "ground_state": {"method": "r²SCAN", "program": "dft", "energy_above_hull_meV_per_atom": 0, "magnetic_order": "none"}, "notes_on_the_results": {"notes": ["Relaxing moves O atoms by up to 1.1 Å, so the values are of a face that has rearranged, and may no longer end as it was cut."]}, "run_times": {"this_property": ["The learned potential PET-OMat, first guess at the structure, which DFT may not use (36 atoms): 15 s on 4 vCPUs (AMD EPYC).", "The learned potential PET-OMat, screening and relaxations of candidate slabs, 5 runs: from 2.2 min (at most 128 atoms, 1 face) to 24 min (at most 128 atoms, 12 faces) on 16 vCPUs (AMD EPYC), summing to 43 min.", "r²SCAN relaxation in a fixed cell, 6 runs (cell with vacuum): from 31 s (72 atoms, 6 k-points, 8 steps) to 70 s (108 atoms, 6 k-points, 7 steps) on 16 vCPUs (AMD EPYC), summing to 5.2 min.", "r²SCAN single point, 12 runs: from 10 s (36 atoms, 36 k-points) to 64 s (108 atoms, 12 k-points, cell with vacuum) on 16 vCPUs (AMD EPYC), summing to 5.5 min.", "r²SCAN single point with band energies, 3 runs (108 atoms, cell with vacuum): from 78 s (9 k-points, bands at 14 k-points) to 3.1 min (12 k-points, bands at 29 k-points) on 16 vCPUs, summing to 6.3 min.", "r²SCAN single point with band energies, 2 runs (36 atoms, bands at 1 k-point): 24 s (24 k-points) and 24 s (16 k-points) on 4 vCPUs (AMD EPYC).", "HSE06 single point, 4 runs: from 38 s (36 atoms, 24 k-points) to 2.2 min (72 atoms, 6 k-points, cell with vacuum) on 16 vCPUs (AMD EPYC), summing to 6.3 min.", "Together these used 18 vCPU-hours.", "These runs were for 3 cuts of its faces together."]}}